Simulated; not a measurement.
{"formula": "Pd2PtBi4", "space_group": "R-3m", "property": "plasma frequency and Fermi velocity", "method": {"name": "r²SCAN", "program": "The DFT code and BoltzTraP2 26.3.1", "known_error": "In our tests on 28 metals, its plasma frequencies missed the measured ones by 13% in the median and were mostly too high, most of all in the magnets Fe and FeSn, at 1.7 and 2.6 times the measured."}, "notes": ["BoltzTraP2 interpolated the bands from 2317 irreducible k-points. The sums over the Fermi surface are at 300 K, without spin–orbit coupling. The plasma frequency is Drude's, unscreened. All electrons are taken to have one mean free path λ, which isn't calculated. Correlations that make electrons heavier are left out."], "values": {"plasma_frequency_eV": 6.15, "rms_fermi_velocity_1e5_m_per_s": 8.62, "resistivity_times_mean_free_path_1e-16_ohm_m2": 12.0, "lowest_plasma_frequency_eV": 5.66, "highest_plasma_frequency_eV": 6.38, "resistivity_times_mean_free_path_along_best_axis_1e-16_ohm_m2": 11.1, "resistivity_times_mean_free_path_along_worst_axis_1e-16_ohm_m2": 14.2}, "structure": {"cell": {"a": 4.537, "c": 28.612}, "sites": [["Pd", "6c", 0, 0, 0.0973], ["Pt", "3a", 0, 0, 0], ["Bi", "6c", 0, 0, 0.2014], ["Bi", "6c", 0, 0, 0.3768]], "relaxed_in": "r²SCAN", "starting_structure": "a calculated one from the Alexandria database"}, "ground_state": {"method": "r²SCAN", "program": "dft", "energy_above_hull_meV_per_atom": 66, "magnetic_order": "none"}, "notes_on_the_results": {"notes": ["The plasma frequency is 6.38 eV in the ab plane and 5.66 along c, with a root mean square of 6.15. On their own k-mesh, these sums have 0.47 states per eV and atom at the Fermi level.", "The resistivity times λ is 11.1 × 10⁻¹⁶ Ω m² in the ab plane and 14.2 along c, with a harmonic mean of 12.0."]}, "run_times": {"this_property": ["r²SCAN single point with band energies, 2 runs (7 atoms, 338 k-points): 15 s (bands at 50 k-points) and 21 s (bands at 144 k-points) on 4 vCPUs (AMD EPYC).", "r²SCAN single point with band energies, 8 runs (7 atoms, 338 k-points): from 14 s (bands at 320 k-points) to 29 s (bands at 1,159 k-points) on 16 vCPUs (AMD EPYC), summing to 2.5 min.", "BoltzTraP2, band interpolation and Boltzmann transport, 5 runs (7 atoms, 8 bands): from 11 s (50 irreducible k-points) to 51 s (2,317 irreducible k-points) on 4 vCPUs (AMD EPYC), summing to 1.9 min.", "Together these used 49 vCPU-minutes."]}}